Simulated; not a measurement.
{"formula": "BaPuV2O8", "space_group": "C2/m", "property": "orbital make-up of the electronic states", "method": {"name": "r²SCAN+U (U = 1 eV on Pu and 1 eV on V), with Löwdin's projections of the states", "program": "dft", "known_error": "We haven't tested it with a U on an f shell, and without a U another choice of orbitals often changes a share by 10 to 60% of itself, and typically moves a centre by 0.1 eV, or by 0.3 for an early metal's d and 0.7 for a metal's p."}, "notes": ["The DFT code projects the states on free atoms' orbitals, made orthogonal by Löwdin's method, and our own script averages over energy, so counts and shares are approximate.", "A shell's centre is the mean energy of the middle 80% of its filled states, over all its element's atoms, and its marks are the means around their 10% and 90% points. Its count includes its share of the bonds, so a formally empty shell has one too.", "What a shell has below the lowest energy that is counted, as in the 2s bands of N, O and F, is left out, so its count can be short.", "Energies are from the valence-band top, and states are counted down to −12 eV, or −17 for Ba 5p. A shell may have gaps between its marks, so its centre is a mean and needn't be a level. Weight in a distant band can pull a mark far out, and the centre too.", "The U lowers the filled states of the shell that it acts on and raises the empty ones, so these figures depend on its size.", "In reality the 5f states of Pu are much changed by spin–orbit coupling and by correlation, which are left out, so their figures are only a rough guide.", "The shares of the highest filled and the lowest empty state are means over any states that are degenerate with them. Those within 0.3 eV can differ, since a flatter band nearby can outweigh that state.", "The rest of the states lies in shells that aren't named, such as most elements' outer s, or in no orbital, as between the atoms. Most metals' empty p shells aren't projected on, so their neighbours' counts and shares take in part of that weight.", "The empty d shell of Ba is projected on for the shares, and not for the counts.", "The d shells of Ba and Pu are wide enough to take in part of the neighbours' states, so their weight in the filled states can be too high.", "These states are calculated without spin–orbit coupling, which would split Ba 5p.", "The remaining notes are on the crystal's structure and ground state.", "r²SCAN+U can choose the wrong magnetic order, or give one to a crystal that really has none."], "caution": "The crystal's structure or ground state is in some doubt; see the notes after the results.", "structure": {"cell": {"a": 8.777, "b": 5.782, "c": 8.102, "beta": 92.48}, "sites": [["Ba", "2a", 0, 0, 0], ["Pu", "2c", 0, 0, 0.5], ["V", "4i", 0.378, 0, 0.7302], ["O", "4i", 0.2443, 0, 0.5707], ["O", "4i", 0.3045, 0, 0.9149], ["O", "8j", -0.0144, 0.249, 0.7115]], "relaxed_in": "r²SCAN+U (U = 1 eV on Pu and 1 eV on V)", "starting_structure": "a calculated one from the Open Quantum Materials Database"}, "values": {"filled_shells": {"Ba 5p": {"electrons_per_atom": 5.9, "centre_eV": -10.7, "lower_mark_eV": -10.8, "upper_mark_eV": -10.1}, "Pu 6d": {"electrons_per_atom": 1.3, "centre_eV": -3.48, "lower_mark_eV": -4.4, "upper_mark_eV": -1.8}, "Pu 5f": {"electrons_per_atom": 4.7, "centre_eV": -1.38, "lower_mark_eV": -3.2, "upper_mark_eV": -0.2}, "V 3d": {"electrons_per_atom": 2.9, "centre_eV": -3.47, "lower_mark_eV": -4.3, "upper_mark_eV": -2.4}, "O 2p": {"electrons_per_atom": 4.8, "centre_eV": -2.48, "lower_mark_eV": -4.0, "upper_mark_eV": -1.0}}, "shares_within_0.3_eV_of_the_valence_band_top_percent": {"Pu 5f": 56, "O 2p": 40, "V 3d": 1, "the rest": 3}, "shares_within_0.3_eV_of_the_conduction_band_bottom_percent": {"Pu 5f": 90, "V 3d": 4, "O 2p": 4, "the rest": 2}, "shares_of_the_highest_filled_state_percent": {"Pu 5f": 52, "O 2p": 44, "V 3d": 1, "the rest": 3}, "shares_of_the_lowest_empty_state_percent": {"Pu 5f": 93, "O 2p": 2, "V 3d": 2, "the rest": 2}, "other_spins_edge_below_the_valence_band_top_eV": 0.76, "other_spins_edge_above_the_conduction_band_bottom_eV": 0.91, "top_and_bottom_have_opposite_spins": false}, "ground_state": {"method": "r²SCAN+U", "program": "dft", "energy_above_hull_meV_per_atom": 26, "magnetic_order": "ferromagnetic", "kind_of_order_is_decided_in_this_method": false}, "notes_on_the_results": {"notes": ["The highest energy at which Ba 5p holds most of the states is −10.57 eV, and the next band begins 6.05 eV above that.", "The remaining notes are on the crystal's structure and ground state.", "The ground state's moments on plutonium are the spins alone, without the orbital moments that spin–orbit coupling brings. The real moments on plutonium, and their order, may be quite different, or they may vanish.", "The magnetic order is undecided, since the lowest states are too close to rank with confidence.", "The gap depends on the order: in r²SCAN+U and on the same k-points, another state, with opposed spins and no net moment, has a gap that is 0.06 eV wider.", "The electrons with a U may settle in several states, and this is the lowest that a search found in this cell."]}, "run_times": {"this_property": ["r²SCAN+U single point with density of states, 2 runs (12 atoms, 75 k-points, 1,008-point k-mesh for the density of states, spin-polarised): 61 to 62 s each on 16 vCPUs (Intel Xeon).", "Of these, the runs added for the analysis of the shells (methods run: r²SCAN+U) used 16 vCPU-minutes.", "Of these, the runs added for the analysis of the band edges (methods run: r²SCAN+U) used 17 vCPU-minutes.", "A calculation may also rest on runs that weren't added for it."]}}